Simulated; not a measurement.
{"formula": "In2SnTe4", "space_group": "I-4", "property": "Seebeck coefficient against doping and temperature", "of": {"carriers": "holes"}, "method": {"name": "Boltzmann equation at a constant relaxation time, on r²SCAN's bands with spin–orbit coupling and without rVV10", "program": "The DFT code and BoltzTraP2 26.3.1", "known_error": "In our tests on 18 doped crystals with gaps under 1 eV in r²SCAN, it missed 76 measured coefficients by 24 μV/K in the median, and nine in ten by under 100."}, "notes": ["BoltzTraP2 interpolated the bands from 432 k-points that symmetry leaves distinct, and misses further points near the edges by about 1 meV.", "The undoped values hang on the gap, and the coefficient above all on the assumption that electrons and holes have the same relaxation time. At 300 K they hold only for a perfect crystal, since a real one's defects can outnumber so few carriers.", "Each mass is that of one parabolic band with as many holes and the same conductivity or Seebeck coefficient. Those are of the holes alone, and count the undoped crystal's own among them.", "The values without an axis are for grains of all orientations side by side.", "While one sign of carrier conducts, the coefficient depends on how the relaxation time changes with energy, and not on its length. The second set of values has scattering in proportion to the density of states, which in doped crystals missed measurements by more, nearly always falling short, and sometimes had the wrong sign.", "The highest power factor is sought among the dopings of 10¹⁷ to 10²¹ per cm³ that give the coefficient the carriers' own sign, and leave the Fermi level within 0.5 eV of the gap.", "Doping only moves the Fermi level in the static crystal's bands, which is crude at 10²¹ per cm³. Phonon drag and polarons are left out, and whether the crystal can be so doped or so heated isn't calculated."], "caution": "Some of these results are doubtful; see the notes after them.", "values": {"net_doping_per_cm3": [1e+18, 1e+19, 1e+20, 1e+21], "seebeck_coefficient_microvolt_per_K": {"300 K": [576, 379, 192, 58], "600 K": [216, 455, 275, 101], "900 K": [-5, 208, 310, 128]}, "seebeck_coefficient_with_scattering_by_density_of_states_microvolt_per_K": {"300 K": [515, 319, 139, 30], "600 K": [-343, 247, 220, 66], "900 K": [-250, -231, 188, 95]}, "seebeck_coefficient_by_axis_microvolt_per_K": {"a": {"300 K": [576, 379, 193, 57], "600 K": [360, 461, 274, 100], "900 K": [113, 300, 310, 125]}, "c": {"300 K": [574, 377, 186, 79], "600 K": [-350, 333, 290, 141], "900 K": [-287, -227, 290, 179]}}, "conductivity_over_relaxation_time_1e18_per_ohm_m_s": {"300 K": [0.052, 0.52, 5.0, 41], "600 K": [0.11, 0.46, 4.5, 38], "900 K": [0.73, 0.78, 4.0, 34]}, "conductivity_over_relaxation_time_by_axis_1e18_per_ohm_m_s": {"a": {"300 K": [0.075, 0.75, 7.2, 59], "600 K": [0.13, 0.66, 6.4, 55], "900 K": [0.77, 0.96, 5.7, 49]}, "c": {"300 K": [0.0062, 0.062, 0.6, 4.8], "600 K": [0.066, 0.064, 0.55, 5.3], "900 K": [0.64, 0.41, 0.6, 5.6]}}, "undoped_seebeck_coefficient_microvolt_per_K": {"300 K": -107, "600 K": -44, "900 K": -31}, "undoped_seebeck_coefficient_with_scattering_by_density_of_states_microvolt_per_K": {"300 K": -696, "600 K": -366, "900 K": -249}, "undoped_seebeck_coefficient_by_axis_microvolt_per_K": {"a": {"300 K": 201, "600 K": 124, "900 K": 84}, "c": {"300 K": -725, "600 K": -395, "900 K": -289}}, "undoped_conductivity_over_relaxation_time_1e18_per_ohm_m_s": {"300 K": 0.00061, "600 K": 0.11, "900 K": 0.74}, "undoped_conductivity_over_relaxation_time_by_axis_1e18_per_ohm_m_s": {"a": {"300 K": 0.00061, "600 K": 0.11, "900 K": 0.76}, "c": {"300 K": 0.00061, "600 K": 0.1, "900 K": 0.68}}, "undoped_carriers_of_each_sign_per_cm3": {"300 K": 4500000000000000.0, "600 K": 8.4e+17, "900 K": 6.6e+18}, "fermi_level_below_the_valence_band_top_eV": {"300 K": [-0.11, -0.05, 0.02, 0.16], "600 K": [-0.26, -0.16, -0.03, 0.15], "900 K": [-0.31, -0.26, -0.1, 0.13]}, "conductivity_mass_in_electron_masses": {"300 K": [0.54, 0.54, 0.56, 0.68], "600 K": [0.62, 0.62, 0.63, 0.74], "900 K": [0.7, 0.71, 0.72, 0.82]}, "seebeck_mass_in_electron_masses": {"300 K": [1.9, 1.9, 1.9, 2.0], "600 K": [1.9, 1.9, 1.9, 1.8], "900 K": [1.8, 1.8, 1.8, 1.6]}, "highest_power_factor_over_relaxation_time_1e10_W_per_m_K2_s": {"300 K": 20, "600 K": 46, "900 K": 62}, "doping_at_that_power_factor_per_cm3": {"300 K": 2e+20, "600 K": 4e+20, "900 K": 6e+20}, "seebeck_coefficient_at_that_power_factor_microvolt_per_K": {"300 K": 137, "600 K": 161, "900 K": 174}, "gap_of_these_bands_eV": 0.43}, "structure": {"cell": {"a": 7.308, "c": 9.256}, "sites": [["In", "2a", 0, 0, 0], ["In", "2c", 0, 0.5, 0.25], ["Sn", "2b", 0, 0, 0.5], ["Te", "8g", 0.2224, 0.2401, 0.8422]], "relaxed_in": "r²SCAN+rVV10", "starting_structure": "a calculated one from the Open Quantum Materials Database"}, "ground_state": {"method": "r²SCAN+rVV10", "program": "dft", "energy_above_hull_meV_per_atom": 94, "magnetic_order": "none"}, "notes_on_the_results": {"notes": ["The undoped crystal's own electrons and holes change the coefficient by 10 μV/K or more up to 10¹⁹ per cm³ at 600 K and up to 10¹⁹ at 900 K, and the second set's often at heavier doping and lower temperature too. Those values, of which some even have their sign reversed, hang on the gap, and on giving electrons and holes the same relaxation time. r²SCAN usually makes a gap too narrow. HSE06 gives these bands a gap of 0.66 eV.", "The bands have a gap of 0.43 eV, against a gap of 0.47 eV without spin–orbit coupling.", "Within 0.3 eV of their top, the valence bands have maxima at a point near k = (0.61, 0.02, 0.01) (4 valleys, in one spin–orbit branch) and at the zone-boundary point k = (0.5, 0.5, 0.5) (2 valleys, in one spin–orbit branch, 0.27 eV lower). Here k is in the reciprocal axes of the conventional cell. Valleys with a barrier of under 15 meV between them count as one. Where the coupling parts the spins, a valley that is named for a point may lie beside it.", "The remaining notes are on the crystal's structure and ground state.", "The crystal's relaxation moved far from the starting structure.", "In r²SCAN+rVV10, a gap as narrow as this crystal's is often half the real one, or less."]}, "run_times": {"this_property": ["r²SCAN single point, 2 runs (7 atoms): 7 s (4×4×4 k-mesh) and 10 s (144 k-points) on 4 vCPUs (AMD EPYC).", "r²SCAN single point with band energies, 2 runs (7 atoms, 108 k-points): 13 s (bands at 10 k-points) and 25 s (bands at 78 k-points) on 4 vCPUs (AMD EPYC).", "r²SCAN+SOC single point with band energies, 4 runs (7 atoms, 72 k-points): from 12 s (bands at 26 k-points) to 94 s (bands at 258 k-points) on 16 vCPUs (Intel Xeon), summing to 2.9 min.", "BoltzTraP2, band interpolation and Boltzmann transport (7 atoms, 10 bands, 432 irreducible k-points): 13 s on 4 vCPUs (Intel Xeon).", "BoltzTraP2, band interpolation and search for valleys (7 atoms, 10 bands, 432 irreducible k-points): 9 s on 4 vCPUs (Intel Xeon).", "Together these used 52 vCPU-minutes."]}}